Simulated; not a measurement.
{"formula": "MoSi2", "space_group": "I4/mmm", "property": "dilute substitutional solute", "of": {"solute": "Zr"}, "method": {"name": "r²SCAN supercell, relaxed in a fixed cell and corrected for its strain", "program": "dft", "known_error": "In pure non-magnetic metals, plain r²SCAN missed 22 measured heats of solution by 0.13 eV on average and up to 0.5, 32 changes of volume by 0.6 Å³ and up to 3.8, with transition metals' the worst, and 18 bindings with a vacancy by 0.07 eV and up to 0.2, and all three heats at saturation were 0.3 to 0.7 eV too high; no compound was checked."}, "notes": ["One atom of Zr took the place of one of Mo or Si in a supercell of 60 atoms that repeats every 10.1 Å, and the atoms were relaxed in the fixed cell. Each of two unlike sites was calculated.", "No site between the atoms was calculated. Each relaxation kept its starting symmetry, so a lower form with less would have been missed. Zero-point motion and the entropy of vibrations are left out."], "caution": "Some of these results are doubtful; see the notes after them.", "structure": {"cell": {"a": 3.202, "c": 7.819}, "sites": [["Mo", "2a", 0, 0, 0], ["Si", "4e", 0, 0, 0.3353]], "relaxed_in": "r²SCAN", "starting_structure": "a measured one from the Crystallography Open Database"}, "values": {"replaces": "Mo", "heat_of_solution_from_its_element_eV": 0.02, "chemical_potential_of_the_replaced_atom_for_that_heat_from_its_element_eV": -1.41, "heat_of_solution_at_saturation_eV": 1.99, "change_of_volume_Å3_per_solute_atom": 8.4, "strongest_binding_with_a_neighbouring_vacancy_that_is_not_rare_at_that_chemical_potential_eV": null}, "ground_state": {"method": "r²SCAN", "program": "dft", "energy_above_hull_meV_per_atom": 0, "magnetic_order": "none"}, "notes_on_the_results": {"notes": ["With a lone vacancy of Si, a check fails. The electrons or holes that it frees crowd the bands of so small a supercell, which can make its energy far too high. So any figure below for the binding energy is only as calculated, and doesn't count as a value.", "Its heat of solution on Mo is 0.02 eV, counted from ω-Zr (space group P6/mmm, lower in r²SCAN than its usual form). That is for the growth of the host that favours the solute most, with a chemical potential, counted from the element at 0 K, of −1.41 eV for Mo, in equilibrium with elemental Si. It would be 1.43 eV on Si, in the growth that favours each. So those differences aren't site preferences. In a growth in which the host is poorest in Mo, the Zr prefers the site of Mo to that of Si by 1.96 eV. In a growth in which the host is poorest in Si, the Zr prefers the site of Mo to that of Si by 0.30 eV. At saturation the heat on Mo is 1.99 eV, with chemical potentials, counted from the elements at 0 K, of −1.95 eV for Zr and −1.39 eV for Mo, in equilibrium with solid ZrSi₂ from the Materials Project. The higher that is, the less dissolves.", "Relaxing moves the nearest atoms: 10 Si by 0.04 Å outwards on average. By the cell's stress and the host's bulk modulus, each atom of Zr would swell the crystal by 8.4 Å³, or 63% of a mean atom's volume. For the fixed cell's strain, 0.04 eV has been taken off its energy there. For so large a misfit, larger cells changed the heats by up to 0.2 eV in our tests. The Zr has next to no moment.", "Its binding energy with a vacancy of Mo at 3.20 Å is −0.41 eV, so they repel. There the Zr, which is on Mo, moves 0.02 Å towards the empty site. With other neighbours it is 0.75 eV for Si at 2.62 Å and 0.68 eV for Si at 2.60 Å. Each is counted from the solute and the vacancy in cells of their own, with every cell corrected for its strain. A lone vacancy takes 2.51 eV on Mo and 2.95 eV on Si, in the growth for which the heat of solution is given. A kind that takes over 0.3 eV more than the cheapest is rare, and its binding doesn't count."]}, "run_times": {"this_property": ["Choice of a supercell: 4 s on 16 vCPUs (Intel Xeon).", "r²SCAN single point, 3 runs (3 atoms, 4,000 k-points): 35 to 55 s each on 4 vCPUs (Intel Xeon), summing to 2.4 min.", "r²SCAN single point, 17 runs: from 20 s (59 atoms, 3×3×3 k-mesh, spin-polarised) to 5.6 min (59 atoms, 200 k-points) on 16 vCPUs (AMD EPYC), summing to 22 min.", "r²SCAN relaxation in a fixed cell, 14 runs (3×3×3 k-mesh): from 16 s (60 atoms, 5 steps) to 79 s (59 atoms, 7 steps) on 16 vCPUs (AMD EPYC), summing to 7.9 min.", "Together these used 8.0 vCPU-hours.", "Its runs, timed or not, include those on the perfect crystal, but not any shared ones behind its elements' energies and its competing phases."]}}